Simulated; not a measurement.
{"series": "Sr on Ti's site in different crystals", "what_changes": "the host, in order of its band gap", "about": "These values are gathered from the members' own records, and the series may have further members that aren't given here. A pair of members is compared in the methods that have both. The methods disagree on it if two put it in opposite orders, each by more than any stated margin, and it's otherwise too close to tell if one is within that margin. Signs are counted likewise. A percentage is null where the mean size is within the margin. Agreement between methods doesn't show that they're right.", "quantities": [{"quantity": "the acceptor level, at which it turns negative, in eV above the valence-band top", "methods_and_checks": ["Each member is one guest atom in a supercell at one k-point, corrected for the cell's size, and usually by a larger cell in r²SCAN, which in narrow gaps has four. With VASP its structures were searched for in PBEsol and relaxed in r²SCAN, with rVV10 where that is named. The hybrids HSE06 and DD-RSH-CAM, in our DFT code, start mainly from those and from each other's, and r²SCAN's levels are set against HSE06's band edges, so the three aren't independent. Spin–orbit coupling is left out. Where an element has several sites, members may be on different ones. A value that isn't settled is left out, and the members' own records have further doubts. On 104 measured levels r²SCAN was 14% of the gap off on average, which passed our mark. It missed on 3d metals on a site and in Ge. On 105 measured levels HSE06 was 13% of the gap off on average, which passed our mark. It missed on 3d metals on a site, on interstitials and in Ge. On 98 measured levels DD-RSH-CAM was 16% of the gap off on average, which passed our mark. It missed on 3d metals on a site, on interstitials, in Ge, on single acceptors, on interstitial hydrogen and on 3d metals. The tests of the method as it's run here weren't blind: the calculation, and our rules for which values count, were refined after results on those cases had been seen, though nothing was fitted to them. In earlier blind tests against measurement, all three passed our mark on hydrogen and missed it on single donors, and r²SCAN passed it on 3d metals and missed it on single acceptors. A level in the gap is never negative, so the tally of signs says nothing here."], "members": [{"member": "PbTiO3 (P4mm)", "note": "It is (0/−2) in HSE06 and DD-RSH-CAM. It isn't settled in r²SCAN.", "HSE06": 0.33, "DD-RSH-CAM": 0.61}, {"member": "TiO2 (P4_2/mnm)", "note": "It is (0/−2) in each method.", "r²SCAN": 0.84, "HSE06": 1.04, "DD-RSH-CAM": 1.34}, {"member": "BaTiO3 (P4mm)", "note": "It is (0/−2) in each method. The host is probably unstable at 0 K.", "r²SCAN": 0.65, "HSE06": 0.73, "DD-RSH-CAM": 1.28}, {"member": "TiO2 (I4_1/amd)", "note": "It is (0/−2) in each method.", "r²SCAN": 1.48, "HSE06": 1.62, "DD-RSH-CAM": 2.14}, {"member": "BaTiO3 (R3m)", "note": "It is (0/−2) in each method.", "r²SCAN": 0.89, "HSE06": 1.06, "DD-RSH-CAM": 1.65}], "agreement": {"margin": 0.05, "all methods": {"on_each_member's_sign": {"agree": 5, "disagree": 0}, "on_each_pair's_order": {"agree": 9, "disagree": 0, "too_close_to_tell": 1}}, "DD-RSH-CAM against HSE06": {"on_each_member's_sign": {"agree": 5, "disagree": 0}, "on_each_pair's_order": {"agree": 9, "disagree": 0, "too_close_to_tell": 1}, "mean_difference": 0.448, "mean_absolute_difference_as_percent_of_the_mean_size": 46.9, "mean_absolute_difference_in_changes_between_members_as_percent_of_their_mean_size": 29.9}, "r²SCAN against HSE06": {"on_each_member's_sign": {"agree": 4, "disagree": 0}, "on_each_pair's_order": {"agree": 5, "disagree": 0, "too_close_to_tell": 1}, "mean_difference": -0.148, "mean_absolute_difference_as_percent_of_the_mean_size": 13.3, "mean_absolute_difference_in_changes_between_members_as_percent_of_their_mean_size": 14.5}}}, {"quantity": "formation energy from the elements at 0 K, with the Fermi level in mid-gap, in eV", "methods_and_checks": ["The guest comes from its element at 0 K, and any atom that it replaces returns to its own, so no compound limits their chemical potentials. The Fermi level is in the middle of HSE06's gap, and each method has its own lowest charge there. The elements have r²SCAN's structures and magnetic orders in each method, but for weak moments and moves worth under 0.05 eV, and any change that r²SCAN found in a larger supercell is added in each. Unless it's noted otherwise, the r²SCAN and rev-vdW-DF2 values are VASP's, shifted by our DFT code's difference from it on single points in r²SCAN. The HSE06 value comes from the same code and supercells as its levels, with no dispersion forces. The rev-vdW-DF2 value comes from single points in VASP on r²SCAN's structures and spins, at each charge within 0.5 eV of the lowest in r²SCAN. HSE06's and rev-vdW-DF2's formation energies haven't been checked against measurements."], "members": [{"member": "PbTiO3 (P4mm)", "note": "HSE06's value rests on elemental Ti, and a hybrid is poorly suited to a metal with partly filled d bands.", "r²SCAN": 3.52, "HSE06": 3.7, "rev-vdW-DF2": 3.21}, {"member": "TiO2 (P4_2/mnm)", "note": "HSE06's value rests on elemental Ti, and a hybrid is poorly suited to a metal with partly filled d bands.", "r²SCAN": 4.95, "HSE06": 5.08, "rev-vdW-DF2": 4.44}, {"member": "BaTiO3 (P4mm)", "note": "HSE06's value rests on elemental Ti, and a hybrid is poorly suited to a metal with partly filled d bands. The host is probably unstable at 0 K.", "r²SCAN": 5.22, "HSE06": 4.95, "rev-vdW-DF2": 4.96}, {"member": "TiO2 (I4_1/amd)", "note": "HSE06's value rests on elemental Ti, and a hybrid is poorly suited to a metal with partly filled d bands.", "r²SCAN": 6.39, "HSE06": 6.55, "rev-vdW-DF2": 5.88}, {"member": "BaTiO3 (R3m)", "note": "HSE06's value rests on elemental Ti, and a hybrid is poorly suited to a metal with partly filled d bands.", "r²SCAN": 5.04, "HSE06": 4.8, "rev-vdW-DF2": 4.77}], "agreement": {"margin": 0.1, "all methods": {"on_each_member's_sign": {"agree": 5, "disagree": 0}, "on_each_pair's_order": {"agree": 8, "disagree": 2}}, "HSE06 against r²SCAN": {"on_each_member's_sign": {"agree": 5, "disagree": 0}, "on_each_pair's_order": {"agree": 8, "disagree": 1, "too_close_to_tell": 1}, "mean_difference": -0.008, "mean_absolute_difference_as_percent_of_the_mean_size": 3.9, "mean_absolute_difference_in_changes_between_members_as_percent_of_their_mean_size": 21.6}, "rev-vdW-DF2 against r²SCAN": {"on_each_member's_sign": {"agree": 5, "disagree": 0}, "on_each_pair's_order": {"agree": 9, "disagree": 0, "too_close_to_tell": 1}, "mean_difference": -0.372, "mean_absolute_difference_as_percent_of_the_mean_size": 7.4, "mean_absolute_difference_in_changes_between_members_as_percent_of_their_mean_size": 12.3}}}]}